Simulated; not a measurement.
{"formula": "HfZrCuZn", "space_group": "F-43m", "property": "magnetic ground state among collinear orders", "method": {"name": "r²SCAN", "program": "dft", "known_error": "On metals with no moment on V to Ni or in an f shell in our tests, it told rightly whether a magnet has a net moment or is an antiferromagnet in 4 of 7, gave moments to 7 of 18 that have no magnetic order, and made weak magnets' moments several times too large. Its competing phases and elements may have used any of our builds. Put on one zero, their energies agreed within 0.13 meV per atom in nine of ten, but about one magnetic run in fifty ended in another state."}, "notes": ["The moments are spins alone, and a site's is that within a sphere whose radius is about 0.4 of its atom's shortest bond.", "The values with spin–orbit coupling rest on a further run, with no atom moved and the spins started along c. All the others leave it out."], "caution": "Some of these results are doubtful; see the notes after them.", "values": {"magnetic_order": "antiferromagnetic", "kind_of_order_is_decided_in_this_method": false, "net_moment_μB_per_formula_unit": 0.0, "site_moments_μB": {"Hf": [0.12, -0.12], "Zr": [0.31, -0.31]}, "with_spin_orbit": {"sizes_of_spin_moments_μB": {"Zr": 0.31}}, "without_it_on_the_same_k_points": {"sizes_of_spin_moments_μB": {"Zr": 0.32}}, "list_of_orders": [{"order": "parallel spins", "energy_meV_per_magnetic_atom": 0}, {"order": "the ground state's order (spins opposed in 2/3 of the Zr–Zr pairs at 4.63 Å)", "energy_meV_per_magnetic_atom": 3.3}, {"order": "no moments", "energy_meV_per_magnetic_atom": 22}]}, "structure": {"cell": {"a": 6.555}, "sites": [["Hf", "4a", 0, 0, 0], ["Zr", "4b", 0.5, 0.5, 0.5], ["Cu", "4c", 0.25, 0.25, 0.25], ["Zn", "4d", 0.75, 0.75, 0.75]], "relaxed_in": "r²SCAN", "starting_structure": "a calculated one from the Alexandria database"}, "ground_state": {"method": "r²SCAN", "program": "dft", "energy_above_hull_meV_per_atom": 89}, "notes_on_the_results": {"notes": ["By their coarse meshes of k-points, the list's energies can be several meV off.", "The magnetic order is undecided, since the lowest states are too close to rank with confidence. One of them has a net moment of 0.9 μB per formula unit, and the values are for another. Spins are opposed in 2/3 of the Zr–Zr pairs at 4.63 Å and in none at 6.55 Å. The spins form alternating (100) layers, 3.3 Å apart. DFT often gives a metal weak moments that the real one lacks, so this one's may not be real.", "This is the lowest state found from seven collinear starts. The list's distances and energies, per Zr, are from rougher runs with fewer k-points, on the structure relaxed from parallel spins. With the two compared states relaxed and with the full k-points, this state lies 2.5 meV per Zr below parallel spins.", "In its magnetic order, a distortion strains the crystal by up to 0.7%, which is averaged out in the structure that is given."]}}